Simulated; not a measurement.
{"formula": "Cu10Te4S13", "space_group": "Cm", "property": "point defect", "of": {"defect": "interstitial H"}, "method": {"name": "HSE06 supercell at one k-point, with the atoms held where r²SCAN left them after a search in PBEsol, and corrected for its size", "program": "VASP 6.6.1, with our DFT code for the band gap and the permittivities, our DFT code for the step to the valence-band top, and pydefect 0.10.1 for the correction", "known_error": "This sort of defect wasn't checked systematically, but donors' levels deeper than 0.1 eV were 0.3 eV from measured ones on average, and anion vacancies' 0.5 eV. Any check of this hybrid's levels against measurement, here or in the notes, used r²SCAN's step from the supercell's highest filled level to the valence-band top. None was repeated with the hybrid's own step, which is used here. That step is calculated in our DFT code, and is taken to be the same in VASP."}, "notes": ["Charges from +1 to −1 were calculated, in a supercell of 54 atoms whose images lie 10.1 Å apart. There, at one mean-value k-point, away from Γ, VASP relaxed twelve defect structures with PBEsol, and then, with r²SCAN, the best at each charge that the defect held. A relaxation stops, often at its first step in the second functional, once it is predicted to gain under 4 meV more in the first or 8 meV in the second, and that gain is counted. One that runs out of steps may have up to 50 meV left. The size correction (after Kumagai and Oba) uses a static permittivity of 12.5 to 13.7 by axis.", "Only its likeliest places were calculated, so a lower one may have been missed. Only the nearest neighbours are listed, so longer bonds may be left out.", "The remaining notes are on the crystal's structure and ground state.", "r²SCAN puts Cu's and Ag's filled d levels too high, so such a compound's gap is typically 0.6 to 1.1 eV too narrow, and can close."], "caution": "Some of these results are doubtful; see the notes after them.", "structure": {"cell": {"a": 10.142, "b": 14.619, "c": 8.914, "beta": 124.49}, "sites": [["Cu", "2a", 0, 0, 0], ["Cu", "2a", 0.4311, 0, 0.9897], ["Cu", "4b", 0.0952, 0.3742, 0.7456], ["Cu", "4b", 0.2147, 0.2545, 0.4976], ["Cu", "4b", 0.3305, 0.1098, 0.2265], ["Cu", "4b", 0.3356, 0.3747, 0.2451], ["Te", "2a", 0.2112, 0, 0.5283], ["Te", "2a", 0.6991, 0, 0.4696], ["Te", "4b", 0.4698, 0.2646, 0.9831], ["S", "2a", 0.2286, 0, 0.02], ["S", "2a", 0.7419, 0, 0.7711], ["S", "2a", 0.9631, 0, 0.2229], ["S", "4b", 0.0781, 0.3867, 0.9921], ["S", "4b", 0.1995, 0.2363, 0.7438], ["S", "4b", 0.3419, 0.1263, 0.4807], ["S", "4b", 0.3693, 0.3747, 0.5203], ["S", "4b", 0.453, 0.2401, 0.2453]], "relaxed_in": "r²SCAN", "starting_structure": "a calculated one from the Open Quantum Materials Database"}, "values": {"host_band_gap_eV": 1.25, "stable_charges": [1, 0, -1], "transition_levels": [{"charges": "+1/0", "above_valence_band_eV": 0.8, "below_conduction_band_eV": 0.45}, {"charges": "0/-1", "above_valence_band_eV": 0.87, "below_conduction_band_eV": 0.38}]}, "ground_state": {"method": "r²SCAN", "program": "our DFT code", "energy_above_hull_meV_per_atom": 19, "magnetic_order": "none"}, "notes_on_the_results": {"notes": ["VASP then ran HSE06 on four of the defect's structures and on the perfect cell, with the atoms held. Those are the states that were stable in r²SCAN or might become so, and the hybrid hasn't tested any other charge. The valence-band top is the perfect cell's highest level, moved by HSE06's own step from its k-point to the true top, and the gap of 1.2 eV is HSE06's by our DFT code. These values leave out spin–orbit coupling, which narrows the ground state's gap by 0.02 eV. The step from the perfect cell's highest filled level to the valence-band top is 0.29 eV, by two HSE06 runs in our DFT code on r²SCAN's structures: the perfect supercell at its one k-point, and the crystal's own cell on a k-mesh. Having only one k-point shifts that level, usually downwards through the exact exchange, and counting the step from it cancels that error.", "As the Fermi level rises through the gap, the defect's charge goes from +1 to 0, then −1. (+1/0) lies 0.80 eV above the valence-band top and 0.45 eV below the conduction-band bottom. (0/−1) lies 0.87 eV above the valence-band top and 0.38 eV below the conduction-band bottom.", "Counting from the valence-band top, the study from r²SCAN's energies, in the same gap, has (+1/0) at 0.87 eV; (0/−1) at 1.03 eV.", "At a charge of +1, it has 1 S at 1.36 Å. At a charge of 0, with one unpaired electron and 64% of the atoms' spin on one Te and one S, it has 1 S at 1.35 Å. At a charge of −1, it has 1 S at 1.34 Å.", "In r²SCAN the lowest state at a charge of −1 came from the proton's own structure, and lies 0.22 eV below the best from the other starting structures. From +1 to that state the H stays bonded to S, and one Te–S bond lengthens from 2.63 to 3.38 Å.", "The charge 0 is stable by only 0.03 eV, which is within this method's error, so it may not be stable at all."]}, "run_times": {"this_property": ["Our DFT code, HSE06 single point with band energies (27 atoms, 3×3×3 k-mesh, bands at 5 k-points): 6.3 min on 32 vCPUs (AMD EPYC).", "Our DFT code, r²SCAN single point with band energies (27 atoms, 32 k-points, bands at 4 k-points): 13 s on 16 vCPUs (AMD EPYC).", "Our DFT code, r²SCAN DFPT Γ-point phonons, permittivity and Born charges with their ground state (27 atoms, 45 k-points, 135-point k-mesh for the density and further k-points of its own for the field's response): 14 min on 16 vCPUs (AMD EPYC).", "pydefect, finite-size charge corrections, 16 runs: 2 to 3 s each on 4 vCPUs (AMD EPYC), summing to 37 s.", "Our DFT code, HSE06 single point of the perfect supercell for the step to the valence-band top (54 atoms, 1 k-point): 37 s on 16 vCPUs (Intel Xeon).", "Our DFT code, HSE06 single point with band edges for the step to the valence-band top (27 atoms, 64 k-points): 2.9 min on 16 vCPUs (Intel Xeon).", "Its runs, timed or not, include those on the perfect crystal, and the semilocal search for the defect's structures."]}}